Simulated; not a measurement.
{"formula": "Ag3Sb3O6(PO4)2", "space_group": "P2_1/c", "property": "band gap under pressure", "method": {"name": "r²SCAN, from cells of slightly less and more volume with the shape and atoms relaxed, at 0 K", "program": "dft", "known_error": "In our tests of r²SCAN on nine mostly stiff crystals without moments, the gap's dE/d ln V was on average 1.0 eV from the measured one and its dE/dP 7 meV per GPa, though a soft crystal's error per GPa can be many times that."}, "notes": ["The slopes leave out spin–orbit coupling, which can change them.", "The remaining notes are on the crystal's structure and ground state.", "r²SCAN puts Cu's and Ag's filled d levels too high, so such a compound's gap is typically 0.8 to 1.5 eV too narrow, and can close."], "values": {"gap_slope_with_pressure_meV_per_GPa": 52.5, "gap_slope_with_log_volume_eV": -6.05, "least_direct_gap_slope_with_log_volume_eV": -5.88, "hydrostatic_bulk_modulus_GPa": 115}, "structure": {"cell": {"a": 6.328, "b": 7.31, "c": 12.485, "beta": 108.57}, "sites": [["Ag", "2a", 0, 0, 0], ["Ag", "4e", 0.4526, 0.2016, 0.0584], ["Sb", "2c", 0, 0, 0.5], ["Sb", "4e", 0.0248, 0.2361, 0.2531], ["P", "4e", 0.418, 0.7249, 0.1668], ["O", "4e", 0.0371, 0.705, 0.9063], ["O", "4e", 0.072, 0.0104, 0.8021], ["O", "4e", 0.1182, 0.1759, 0.416], ["O", "4e", 0.2995, 0.7305, 0.7558], ["O", "4e", 0.3163, 0.5436, 0.1048], ["O", "4e", 0.3403, 0.1821, 0.26], ["O", "4e", 0.3986, 0.6201, 0.5854]], "relaxed_in": "r²SCAN", "starting_structure": "a guess, made by putting other elements into another crystal's structure, and relaxing or resizing it with learned potentials"}, "ground_state": {"method": "r²SCAN", "program": "dft", "energy_above_hull_meV_per_atom": 0, "band_gap_eV": 1.19, "band_gap_with_spin_orbit_eV": 1.15, "magnetic_order": "none"}, "notes_on_the_results": {"notes": ["With 2% less and more volume (steps of 0.02 in ln V), and the shape and atoms relaxed, the pressure changes by +2.38 and −2.23 GPa, which is a bulk modulus of 115 GPa. Each 1% of volume changes a by 0.33%, b by 0.36% and c by 0.25%, and the angles too.", "The r²SCAN gap changes by +117 meV when squeezed and by −125 meV when stretched, so dE/d ln V is −6.05 eV and dE/dP is 52.5 meV per GPa.", "The least direct gap changes by +113 meV when squeezed and by −123 meV when stretched, so its dE/d ln V is −5.88 eV and its dE/dP is 51.1 meV per GPa."]}, "run_times": {"this_property": ["r²SCAN relaxation in a fixed cell, 7 runs (44 atoms, 72 k-points): from 37 s (2 steps) to 2.6 min (7 steps) on 16 vCPUs (Intel Xeon), summing to 11 min.", "r²SCAN single point with band energies, 3 runs (44 atoms, 24 k-points, bands at 34 k-points): 25 to 37 s each on 16 vCPUs (Intel Xeon), summing to 97 s.", "Together these used 3.4 vCPU-hours."]}}